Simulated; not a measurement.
{"formula": "Cu2OCl2", "space_group": "Fddd", "property": "relaxed structure and formation energy", "method": {"name": "r²SCAN", "program": "dft", "known_error": "On oxides and halides in our tests, it missed measured formation enthalpies by 0.07 eV per atom and volumes by 1% on average. Its competing phases and elements may have used any of our builds. Put on one zero, their energies agreed within 0.13 meV per atom in nine of ten, but about one magnetic run in fifty ended in another state."}, "notes": ["A learned potential took the relaxation's first steps, and DFT finished it. No distortion of lower symmetry was looked for, except any that an order of spins or orbitals brings, so the crystal may be unstable against one.", "The hull is built from a list of measured and predicted phases of these elements, in the same method. Most of those were relaxed by a learned potential and then loosely by DFT, which in a few left the potential's cell as it was.", "In our tests the cohesive energies of 22 transition metals missed by 0.4 eV per atom on average, and a compound carries its elements' errors in proportion.", "The formation energy is relative to fcc Cu, O₂ molecules and Cl₂ molecules.", "Our list of phases has no other structure of this formula, so none was compared.", "Its gap is called direct or indirect in the zone of the magnetic cell, which is twice as large as the crystal's primitive cell and folds its bands.", "r²SCAN can choose the wrong magnetic order, or give one to a crystal that really has none."], "caution": "Some of these results are doubtful; see the notes after them.", "values": {"formation_energy_eV_per_atom": -0.756, "energy_above_hull_meV_per_atom": 5, "cohesive_energy_eV_per_atom": 3.4, "band_gap_eV": 1.08, "gap_is_direct": true, "least_direct_gap_eV": 1.08, "density_g_per_cm3": 4.03, "volume_Å3_per_atom": 17.64, "magnetic_order": "antiferromagnetic", "kind_of_order_is_decided_in_this_method": true, "net_moment_μB_per_formula_unit": 0.0, "dimensions_of_bonding": 3, "is_polar": false, "nearest_neighbours_Å": {"Cu–O": 1.95, "Cu–Cl": 2.26}, "neighbours": {"Cu": "2 O at 1.95 Å (180° apart), 4 Cl (2 at 2.26 and 2 at 3.20 Å) and 4 Cu (2 at 3.05 and 2 at 3.09 Å) [CuO₂Cl₂ square, angles 86 to 94°; 2 more Cl at 3.76 Å]", "O": "4 Cu at 1.95 Å", "Cl": "4 Cu (2 at 2.26 and 2 at 3.20 Å, the nearest two 85° apart)"}, "lowest_mixture_of_other_formulas": [{"formula": "CuCl2", "space_group": "C2/m", "share_of_atoms": 0.6, "formation_energy_eV_per_atom": -0.755, "structure_is_from": "the Materials Project"}, {"formula": "CuO", "space_group": "C2/c", "share_of_atoms": 0.4, "formation_energy_eV_per_atom": -0.771, "structure_is_from": "the Materials Project"}], "energy_above_that_mixture_meV_per_atom": 5}, "measured": ["Measured at 293 K: a = 7.448 Å, b = 9.599 Å and c = 9.689 Å (Zhao et al., Science Advances, 2016; COD 1548340). The relaxed volume is 1.9% larger. In the measured cell, the relaxed fractional coordinates put every atom within 0.04 Å of its measured place.", "The measured magnetic order is antiferromagnetic, in an incommensurate spiral, by neutron diffraction, at low temperature (quoted by Inosov, arXiv:1806.10967, 2018).", "The measured Néel temperature is 70 K (Zhao et al., Science Advances, 2016).", "A real order can be non-collinear, or repeat over a longer distance than any of the few arrangements that are calculated.", "Measured: density 4080 kg/m³.", "Measured: formation enthalpy -90 kcal/mol, or -0.781 eV/atom (single crystal, 298 K).", "Measured: formation enthalpy -384.6 kJ/mol, or -0.7973 eV/atom (298 K).", "Measured: formation enthalpy -384.65 kJ/mol (298 K).", "Measured: volume 17.32 Å³/atom (293 K, diffraction).", "Measured: volume 17.38 Å³/atom (diffraction)."], "structure": {"origin_choice": 2, "cell": {"a": 7.67, "b": 9.472, "c": 9.712}, "sites": [["Cu", "16c", 0, 0, 0], ["O", "8a", 0.125, 0.125, 0.125], ["Cl", "16g", 0.125, 0.125, 0.4223]], "relaxed_in": "r²SCAN", "before_relaxation": {"source": "a measured one from the Crystallography Open Database", "space_group": "Fddd", "origin_choice": 2, "cell": {"a": 7.448, "b": 9.599, "c": 9.689}, "sites": [["Cu", "16c", 0, 0, 0], ["O", "8a", 0.125, 0.125, 0.125], ["Cl", "16g", 0.125, 0.125, 0.4259]]}}, "notes_on_the_results": {"notes": ["Through its 2 O and 4 Cl, Cu shares faces with 2 Cu, edges with 2 Cu, and corners with 8 Cu (Cu–O/Cl–Cu 121 to 153°).", "The relaxed crystal is itself among the listed phases, one from the Materials Project, and the Materials Project or the COD lists a sample in its space group.", "Without a U, the gap in r²SCAN of a compound with moments on an open d shell can be several times too narrow."]}, "run_times": {"relaxation_and_ground_state": ["r²SCAN single point, 22 runs: from 6 s (10 atoms, 4×4×4 k-mesh, light settings) to 27 s (20 atoms, 54 k-points, spin-polarised, light settings) on 4 vCPUs (AMD EPYC), summing to 5.3 min.", "r²SCAN single point, 2 runs (20 atoms, spin-polarised): 10 s (64 k-points, light settings) and 17 s (108 k-points) on 16 vCPUs (AMD EPYC).", "r²SCAN relaxation, 3 runs (spin-polarised): from 5 s (10 atoms, 5×5×5 k-mesh, 2 steps) to 14 s (20 atoms, 32 k-points, 7 steps) on 16 vCPUs (AMD EPYC), summing to 31 s.", "r²SCAN single point with band energies, 2 runs (20 atoms, 108 k-points, spin-polarised): 16 s (bands at 11 k-points) and 37 s (bands at 46 k-points) on 16 vCPUs (AMD EPYC).", "Together these used 51 vCPU-minutes."]}}